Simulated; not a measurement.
{"formula": "CaTe3O8", "space_group": "C2/c", "property": "point defect", "of": {"defect": "O vacancy", "site": ["O", "8f", 0.0989, 0.2415, 0.118]}, "method": {"name": "r²SCAN supercell at one k-point, searched from several starting structures in PBEsol, corrected for its size, and set against HSE06's band edges", "program": "VASP 6.6.1, with our DFT code for the band edges and the permittivity, and pydefect 0.10.1 for the correction", "known_error": "Seven anion vacancies' levels were 0.6 eV from measured ones on average; formation energies were 0.5 eV off for Schottky and Frenkel pairs, nearly all in halides, and a like calculation of neutral oxygen vacancies was 0.8 eV off."}, "notes": ["The remaining notes are on the crystal's structure and ground state.", "The gap in r²SCAN is typically 20 to 30% too narrow, by our tests."], "caution": "Some of these results are doubtful; see the notes after them.", "structure": {"cell": {"a": 12.58, "b": 5.693, "c": 10.031, "beta": 115.74}, "sites": [["Ca", "4e", 0, 0.4382, 0.25], ["Te", "4a", 0, 0, 0], ["Te", "8f", 0.2161, 0.0881, 0.858], ["O", "8f", 0.0804, 0.2181, 0.6619], ["O", "8f", 0.0989, 0.2415, 0.118], ["O", "8f", 0.1047, 0.0917, 0.4078], ["O", "8f", 0.1842, 0.3954, 0.9104]], "relaxed_in": "r²SCAN", "starting_structure": "a measured one from the Crystallography Open Database"}, "values": {"host_band_gap_eV": 3.7, "stable_charges": [2, 0], "further_charges_may_be_stable": true, "transition_levels": [{"charges": "+2/0", "above_valence_band_eV": 1.28, "below_conduction_band_eV": 2.42}], "formation_energy_with_fermi_level_at_valence_band_top_eV": {"+2": -1.8, "+1": -0.39, "0": 0.76}, "formation_energy_with_fermi_level_in_mid_gap_eV": 0.76, "growth_for_these_energies": {"favours_the_defect": "most", "chemical_potentials_from_elements_at_0_K_eV": {"O": -1.23}, "in_equilibrium_with": ["solid TeO₂ from the Materials Project", "solid CaTe₂O₅ from the Materials Project"]}, "opposite_growth": {"chemical_potentials_from_elements_at_0_K_eV": {"O": -1.1}, "in_equilibrium_with": ["O₂ gas at 1000 K and 1 bar"], "adds_to_formation_energy_eV": 0.13}, "capture_of_a_carrier": {"charge_before": 2, "captures": "electron", "zero_phonon_line_eV": 2.28, "relaxation_energy_eV": 1.31, "mean_phonon_energy_meV": 50, "huang_rhys_factor": 26.3, "classical_barrier_to_nonradiative_capture_eV": 0.18, "emission_peak_if_radiative_eV": 0.98, "emission_width_at_300_K_eV": 0.7}}, "ground_state": {"method": "r²SCAN", "program": "our DFT code", "energy_above_hull_meV_per_atom": 0, "magnetic_order": "none"}, "notes_on_the_results": {"notes": ["From another starting structure this defect rearranged the whole cell, so a lower form exists, its energies are upper limits, and its levels may be wrong.", "Charges from +2 to −2 were calculated, in a supercell of 72 atoms whose images lie 10.0 Å apart. There, at one mean-value k-point, away from Γ, VASP relaxed eleven defect structures with PBEsol, and then, with r²SCAN, the best at each charge that the defect held. A relaxation stops, often at its first step in the second functional, once it is predicted to gain under 4 meV more in the first or 8 meV in the second, and that gain is counted. One that runs out of steps may have up to 50 meV left. The size correction (after Kumagai and Oba) uses a static permittivity of 12 to 32 by axis. Of three sites it is on the one that is lowest at a charge of 0, by 0.68 and 1.14 eV in PBEsol. Its other charges were started only there, and on another site its levels may differ. Of the four sites that O has, only three were calculated.", "Aligned by the mean electrostatic potential, HSE06's valence-band top lies 0.53 eV below r²SCAN's, and its conduction-band bottom 0.30 eV above r²SCAN's, whose gap is 2.87 eV with the supercell's settings. These values leave out spin–orbit coupling, which narrows the ground state's gap by 0.04 eV. Unless it is said below, a deep level stays put while those edges move, so its depth changes by that edge's shift.", "The level (+2/0) takes more than one electron at once (negative U), and there the charge +1 lies 0.13 eV higher.", "At a charge of 0, its nearest Te (at first 1.89 Å away) moves about 0.15 Å inwards. At a charge of +2, its nearest Te (at first 1.89 Å away) moves about 0.25 Å outwards. At a charge of −2, its nearest Te (at first 1.89 Å away) moves about 0.1 Å inwards, and one O and one Te have formed a bond of 2.34 Å.", "At a charge of +2 the defect can capture an electron from the conduction-band bottom, which frees 2.28 eV. The atoms then move, by 3.5 amu^½ Å in mass-weighted distance, and give 1.31 eV to phonons, so the emission peaks at 0.98 eV. Of that relaxation, 0.25 eV is the correction for the cell's size, mostly for the ions' polarisation beyond it. The motion and its forces are only those within the cell. By the forces that set off that motion, the phonons' mean energy is 50 meV, and so the Huang–Rhys factor is 26. That makes the band 0.60 eV wide at half its height in the cold, and 0.70 eV at 300 K. The two states' parabolas cross 0.18 eV up, which is the classical barrier to capture without light. Any error in HSE06's gap passes into these energies. This capture is at the level (+2/+1), 1.41 eV above the valence-band top and 2.28 eV below the conduction-band bottom. That isn't among the levels above, since the state at a charge of +1 misses being stable by 0.13 eV where it comes nearest. In that state, with one unpaired electron and 74% of the atoms' spin on one Te and three O, its nearest Te (at first 1.89 Å away) moves about 0.05 Å outwards. Stiff modes rule the phonons' mean energy, so the Huang–Rhys factor is a lower bound. The electron is taken from its band's edge, though by this method it first traps itself in this crystal, by 0.63 eV, which would lower the zero-phonon line by as much. In our tests in GaN, this method's emission peaks were 0.15 to 0.9 eV too low.", "At a charge of −2, but for the move of the conduction-band bottom to HSE06's, electrons are bound hardly more deeply than in the perfect crystal, if at all, and may lie on the host. So that charge isn't counted. Whether a charge more negative than 0 is stable isn't known, since that turns on an energy that this method can't give.", "These numbers aren't settled, and are only for information. With the Fermi level at the valence-band top, the formation energy came out at 4.03 eV at a charge of −1 and 6.35 eV at −2. Counted from the valence-band top, the runs put the level (0/−2) at 2.79 eV.", "O₂ is taken as no richer than at 1000 K and 1 bar, and all else is at 0 K. With the Fermi level less than 0.90 eV above the valence-band top its energy is below zero, so it would form until it had pushed the Fermi level back.", "HSE06 often makes so wide a gap too narrow, by a few tenths of an eV or, in the widest, by over 2 eV, so levels may lie further from one edge or both than is given, and one just inside the true gap may be missed. The edges' error also passes into the formation energies of charged states, and of those with a shallow or localised carrier.", "The remark that a lower form exists rests on a run at a charge of −4, beyond the charges that were calculated here. So a further charge may be stable, but that doesn't show a lower form at any of these.", "The remaining notes are on the crystal's structure and ground state.", "An estimate puts this formula's other structure higher. It rests on a stored DFT result in our DFT code's r²SCAN+rVV10, shifted by a fit to the scale of our DFT code's r²SCAN. Only the shift depends on a structure that a learned potential relaxed."]}, "run_times": {"this_property": ["Our DFT code, r²SCAN single point (24 atoms, 30 k-points): 16 s on 4 vCPUs (Intel Xeon).", "Our DFT code, HSE06 single point with band energies (24 atoms, 30 k-points, bands at 7 k-points): 4.0 min on 16 vCPUs (AMD EPYC).", "Our DFT code, r²SCAN single point with band energies (24 atoms, 60 k-points, bands at 4 k-points): 22 s on 4 vCPUs (AMD EPYC).", "Our DFT code, r²SCAN DFPT Γ-point phonons, permittivity and Born charges with their ground state (24 atoms, 30 k-points, further k-points of its own for the field's response): 2.4 min on 4 vCPUs (Intel Xeon 6975P-C).", "pydefect, finite-size charge corrections, 14 runs: 2 to 4 s each on 4 vCPUs (AMD EPYC), summing to 38 s.", "Its runs, timed or not, include those on the perfect crystal, and any on an element, but not those behind its hull of competing phases."]}}